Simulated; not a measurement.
{"material": "amorphous Si₉₂Al₈ oxide", "family": "silicate glasses and oxynitrides", "design": {"base": "Si", "second": "Al", "second_percent": 8, "third": null, "third_percent": 0, "fourth": null, "fourth_percent": 0, "nitrogen": 0}, "nominal_atomic_percent": {"Al": 2.7, "O": 66.22, "Si": 31.08}, "method": "One cell of this glass, which learned potentials quenched from the melt and DFT then relaxed. One cell's values scatter about the glass's. Springs kept the hot anions from pairing. So fast a quench leaves more disorder than a real glass has, and the composition may really crystallise or unmix. VASP then calculated the cells in r²SCAN+rVV10 at one k-point, without spin. A cell counts as relaxed if no force is over 0.15 eV/Å. A learned potential proposes how the ions follow a strain or a field, and directions in which it slides are pinned. That can leave one cell's modulus a fifth too high. The moduli are Voigt's averages, an upper bound. Neighbours are counted within 1.32 times the cation's usual distance to its three nearest anions, and their means are over the cations. The mean bond length averages each kind of bond's median. The formation energy is from the elements' crystals and molecules, whose runs had their own cutoff and k-meshes, with no correction. The electrons' responses are plain r²SCAN's. The spectrum is of independent electrons on a finer mesh, with the empty bands raised by HSE06's shift. Tauc's line is fitted where α is 30,000 to 200,000 per cm, and no gap is given where it ends well below the cells' lowest transitions. The index is at 633 nm, from ε∞ in a finite field, with that spectrum's dispersion.", "check_against_measurements": {"summary": "Against measurements on dense films and bulk glasses of oxides and oxynitrides, this method's mean error, and its root-mean-square error in a change, were: density 1% low and 5% (45 cases); Young's modulus 18% low and 21% (29 cases); index 1% high and 3% (34 cases); dielectric constant κ 3% low and 37% (76 cases); Tauc gap 13% low and 23% (31 cases, and 1 with no value). Over amorphous materials of all sorts, they were 1% high and 2% for 50 bond lengths, and 1% high and 13% for 53 coordination numbers. No formation energy or thermal conductivity was compared.", "properties": {"density": {"bar": "met", "least_change_taken_as_resolved": "12%"}, "Young's modulus": {"bar": "missed, with an error in a change of 21% (23% among films), against a bar of 11% and 64% for predicting no change", "least_change_taken_as_resolved": "26%"}, "refractive index": {"bar": "missed, with an error in a change of 4.1% among films, against a bar of 3.5% and 19% for predicting no change", "least_change_taken_as_resolved": "7%"}, "dielectric constant κ": {"bar": "missed, with an error in a change of 37% (45% among films), against a bar of 15% and 90% for predicting no change", "least_change_taken_as_resolved": "45%"}, "Tauc gap": {"bar": "missed, with an error in a change of 23%, against a bar of 9% and 39% for predicting no change", "least_change_taken_as_resolved": "26%"}, "mean bond length": {"bar": "missed, with an error in a change of 2.7% among films, against a bar of 2% and 22% for predicting no change", "least_change_taken_as_resolved": "4%"}, "mean coordination number": {"bar": "missed, with an error in a change of 13% (15% among films), against a bar of 10% and 69% for predicting no change", "least_change_taken_as_resolved": "17%"}}}, "atoms_in_the_cell": {"Al": 2, "O": 67, "Si": 32}, "density_g_per_cm3": 2.219, "youngs_modulus_gpa": 72.852, "mean_coordination": 4.0, "mean_bond_length_angstrom": 1.624, "formation_energy_ev_per_atom": -2.986, "bulk_modulus_gpa": 44.856, "shear_modulus_gpa": 29.631, "failures": [], "structure_from_the_learned_potential": {"cubic_cell_side_angstrom": 11.498, "positions_angstrom": {"Al": [[8.149, 11.471, 4.84], [2.846, 1.608, 11.411]], "O": [[1.611, 1.512, 4.532], [5.823, 3.576, 4.39], [6.469, 11.082, 4.603], [7.057, 6.286, 6.776], [5.072, 9.078, 8.585], [1.74, 7.335, 3.264], [6.579, 8.658, 1.76], [7.079, 7.492, 9.683], [8.393, 10.668, 1.774], [5.813, 2.001, 8.916], [7.682, 3.184, 2.496], [6.551, 3.036, 11.158], [4.58, 1.273, 11.229], [1.539, 9.398, 0.844], [10.968, 8.251, 4.378], [9.54, 1.598, 1.437], [1.807, 10.826, 3.046], [7.858, 9.805, 9.373], [3.122, 5.246, 2.406], [2.619, 7.12, 0.724], [3.355, 3.328, 5.3], [5.309, 3.844, 1.856], [2.742, 8.712, 10.021], [9.111, 0.648, 8.808], [7.809, 3.796, 7.241], [6.38, 5.721, 11.467], [4.847, 10.38, 2.648], [2.329, 1.98, 9.78], [3.842, 0.182, 4.567], [0.594, 9.129, 7.381], [5.239, 4.423, 6.76], [8.354, 0.681, 6.396], [9.778, 4.537, 5.696], [2.711, 2.792, 1.264], [8.319, 7.628, 4.875], [3.798, 0.637, 7.968], [9.155, 10.09, 4.598], [11.078, 10.93, 1.689], [1.82, 0.416, 0.576], [9.856, 5.064, 8.302], [1.27, 7.034, 5.801], [8.574, 8.618, 0.119], [1.413, 11.419, 8.327], [4.157, 4.48, 11.417], [9.705, 7.509, 9.6], [4.553, 6.833, 9.687], [4.279, 7.703, 2.679], [4.262, 9.138, 0.506], [7.258, 8.843, 7.02], [0.71, 3.746, 5.269], [1.658, 10.714, 5.706], [10.826, 11.462, 6.854], [5.413, 1.852, 6.313], [6.361, 5.067, 9.001], [0.363, 6.755, 8.241], [7.077, 0.503, 10.628], [9.096, 8.279, 2.577], [5.578, 1.411, 2.913], [9.557, 11.164, 11.072], [11.304, 5.72, 3.914], [10.108, 2.509, 7.354], [2.883, 7.691, 7.718], [6.247, 11.21, 7.776], [1.86, 2.233, 7.143], [10.239, 3.397, 3.334], [8.723, 1.275, 3.876], [9.483, 7.375, 7.105]], "Si": [[2.926, 6.866, 2.3], [9.425, 3.953, 7.162], [8.411, 11.39, 9.986], [0.564, 7.08, 4.343], [3.559, 4.085, 1.398], [8.022, 7.52, 6.432], [4.911, 3.262, 5.694], [0.739, 10.704, 7.045], [2.336, 1.255, 8.37], [1.2, 10.835, 1.535], [1.879, 2.697, 5.594], [9.092, 2.362, 2.819], [3.813, 8.099, 8.976], [6.041, 6.3, 9.968], [8.121, 9.075, 1.603], [5.227, 0.01, 3.733], [9.612, 0.947, 7.29], [5.741, 4.267, 0.249], [6.18, 2.891, 2.989], [10.256, 6.64, 8.316], [6.628, 4.872, 7.422], [9.673, 0.004, 1.172], [2.754, 8.637, 0.134], [5.009, 8.969, 1.936], [6.492, 9.686, 8.132], [5.927, 1.661, 10.499], [2.231, 0.026, 4.428], [10.88, 4.293, 4.525], [1.304, 7.684, 7.277], [8.4, 8.289, 10.097], [9.409, 8.61, 4.134], [5.317, 1.048, 7.705]]}}, "structure_relaxed_by_dft": {"cubic_cell_side_angstrom": 11.485, "positions_angstrom": {"Al": [[8.132, 11.459, 4.833], [2.85, 1.592, 11.413]], "O": [[1.588, 1.502, 4.544], [5.813, 3.581, 4.384], [6.456, 11.064, 4.604], [7.06, 6.275, 6.774], [5.071, 9.072, 8.562], [1.736, 7.326, 3.245], [6.574, 8.645, 1.776], [7.076, 7.485, 9.661], [8.37, 10.67, 1.766], [5.8, 2.003, 8.91], [7.674, 3.191, 2.483], [6.56, 3.028, 11.146], [4.581, 1.267, 11.234], [1.544, 9.376, 0.857], [10.967, 8.256, 4.372], [9.535, 1.602, 1.432], [1.791, 10.798, 3.061], [7.857, 9.796, 9.348], [3.13, 5.239, 2.392], [2.627, 7.107, 0.707], [3.34, 3.325, 5.288], [5.301, 3.833, 1.848], [2.738, 8.728, 9.999], [9.107, 0.655, 8.796], [7.786, 3.777, 7.235], [6.37, 5.721, 11.464], [4.834, 10.375, 2.638], [2.337, 1.97, 9.784], [3.833, 0.191, 4.561], [0.588, 9.104, 7.38], [5.218, 4.427, 6.757], [8.34, 0.686, 6.385], [9.751, 4.542, 5.692], [2.711, 2.776, 1.274], [8.324, 7.612, 4.857], [3.79, 0.626, 7.961], [9.138, 10.084, 4.589], [11.057, 10.909, 1.697], [1.822, 0.404, 0.591], [9.826, 5.053, 8.299], [1.271, 7.02, 5.788], [8.544, 8.62, 0.111], [1.399, 11.405, 8.328], [4.157, 4.458, 11.388], [9.704, 7.504, 9.59], [4.546, 6.843, 9.693], [4.271, 7.699, 2.674], [4.267, 9.124, 0.494], [7.264, 8.835, 6.999], [0.694, 3.744, 5.28], [1.673, 10.693, 5.721], [10.811, 11.439, 6.838], [5.398, 1.856, 6.302], [6.343, 5.063, 8.997], [0.373, 6.723, 8.229], [7.067, 0.488, 10.61], [9.106, 8.284, 2.562], [5.572, 1.414, 2.911], [9.551, 11.15, 11.056], [11.288, 5.719, 3.909], [10.102, 2.507, 7.336], [2.886, 7.683, 7.702], [6.246, 11.205, 7.761], [1.859, 2.233, 7.146], [10.229, 3.389, 3.338], [8.691, 1.275, 3.861], [9.487, 7.364, 7.092]], "Si": [[2.925, 6.856, 2.286], [9.401, 3.946, 7.156], [8.407, 11.377, 9.969], [0.568, 7.078, 4.33], [3.557, 4.074, 1.387], [8.023, 7.507, 6.416], [4.897, 3.268, 5.686], [0.736, 10.679, 7.046], [2.332, 1.249, 8.371], [1.192, 10.81, 1.546], [1.866, 2.696, 5.597], [9.078, 2.364, 2.811], [3.811, 8.1, 8.961], [6.033, 6.299, 9.962], [8.111, 9.072, 1.601], [5.218, 0.014, 3.727], [9.603, 0.947, 7.276], [5.744, 4.258, 0.244], [6.175, 2.895, 2.986], [10.251, 6.623, 8.309], [6.613, 4.865, 7.418], [9.66, 0.006, 1.169], [2.754, 8.629, 0.125], [5.005, 8.963, 1.932], [6.491, 9.679, 8.104], [5.923, 1.653, 10.492], [2.224, 0.02, 4.435], [10.858, 4.297, 4.527], [1.307, 7.661, 7.268], [8.395, 8.283, 10.077], [9.409, 8.607, 4.124], [5.307, 1.051, 7.696]]}}, "run_times": ["melt and quench on the learned potential PET-MAD-S 1.6 (with VASP's single points, to correct its pressure), 6 runs (98 to 101 atoms): 4,566 to 6,691 s each on 4 vCPUs (AMD EPYC).", "r²SCAN+rVV10 relaxation in VASP, 6 runs (98 to 101 atoms): 237 to 413 s each on 16 vCPUs (AMD EPYC, Intel Xeon).", "r²SCAN response to a field in VASP, 4 runs (98 to 101 atoms): 972 to 2,317 s each on 16 vCPUs (AMD EPYC).", "r²SCAN response to a field in VASP (again, by damped steps, as the Born charges had missed their sum rule), 4 runs (98 to 101 atoms): 1,485 to 3,186 s each on 16 vCPUs (AMD EPYC).", "r²SCAN+rVV10 force constants in VASP, 4 runs (98 to 101 atoms): 339 to 681 s each on 16 vCPUs (AMD EPYC, Intel Xeon).", "r²SCAN+rVV10 elastic constants in VASP, 6 runs (98 to 101 atoms): 630 to 1,342 s each on 16 vCPUs (AMD EPYC, Intel Xeon).", "HSE06 levels in VASP, 4 runs (98 to 101 atoms): 115 to 207 s each on 16 vCPUs (AMD EPYC).", "r²SCAN optical spectrum in VASP, 4 runs (98 to 101 atoms): 418 to 1,076 s each on 16 vCPUs (AMD EPYC)."]}